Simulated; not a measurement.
{"formula": "LiCa4B3N6", "space_group": "Im-3m", "property": "spin–orbit splittings at the band edges", "method": {"name": "r²SCAN with spin–orbit coupling", "program": "dft", "known_error": "In our tests on 11 semiconductors with no atom heavier than tellurium, r²SCAN's split-off energies were typically 5% under the measured ones (in Carrier and Wei, arXiv:cond-mat/0403409), while its gaps are usually too narrow, and its spin splittings have had only one test against measurement (Sakano et al., arXiv:1205.3005)."}, "notes": ["The bands, and so the gap, were made self-consistent with spin–orbit coupling, with no atom moved.", "The crystal has an inversion, which with time reversal keeps every level twofold, so no band's spins are split.", "The remaining notes are on the crystal's structure and ground state.", "The gap in r²SCAN is typically 20 to 30% too narrow, by our tests."], "structure": {"cell": {"a": 7.085}, "sites": [["Li", "2a", 0, 0, 0], ["Ca", "8c", 0.25, 0.25, 0.25], ["B", "6b", 0, 0.5, 0.5], ["N", "12e", 0.312, 0, 0]], "relaxed_in": "r²SCAN", "starting_structure": "a measured one from the Crystallography Open Database"}, "values": {"r²SCAN_gap_without_the_coupling_eV": 2.73, "r²SCAN_gap_with_the_coupling_eV": 2.73, "valence_top_at": "H", "conduction_bottom_at": "Γ", "valence_split_off_energy_eV": 0.013, "valence_spin_splitting_meV": 0, "valence_spin_splitting_coefficient_α_eV_Å": 0, "conduction_spin_splitting_meV": 0, "conduction_spin_splitting_coefficient_α_eV_Å": 0}, "ground_state": {"method": "r²SCAN", "program": "dft", "energy_above_hull_meV_per_atom": 0, "magnetic_order": "none"}, "notes_on_the_results": {"notes": ["Without the coupling, the valence edge at H is a threefold level. With it, the edge there is fourfold, counting spins, and a twofold level lies 13 meV lower, which is the split-off energy.", "Without the coupling, the conduction edge isn't a threefold level that lies clear of the other bands, so it gets no split-off energy."]}, "run_times": {"this_property": ["r²SCAN+SOC single point with band energies (14 atoms, 4×4×4 k-mesh, with a search for the band edges over many further k-points): 6 s on 16 vCPUs (Intel Xeon)."]}}